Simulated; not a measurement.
{"formula": "RbH2PO2", "space_group": "Pnma", "property": "surface energy and band edges", "of": {"face": "(0 0 1)", "termination": "2 H, with Rb at 0.65 Å beneath it as cut"}, "method": {"name": "r²SCAN on a slab, with HSE06 for the band edges that are marked so", "program": "dft", "known_error": "In our tests on ten faces, ionisation energies were on average 0.4 eV off in HSE06 and 0.8 in r²SCAN, and up to 1.1 and 1.7 too low (MgO), and seven faces' affinities 0.3 and 0.4 eV off on average, and up to 0.9 and 1.2; the surface energy is untested."}, "notes": ["The cut breaks 15.7 Rb–H (3.14 to 3.33 Å) and 7.9 Rb–O (3.04 Å) bonds per nm², for the two new faces together.", "The slab is bare and stoichiometric. A learned potential (PET-OMat) chose its cut and starting positions, from which r²SCAN relaxed it, with its middle held. A reconstruction may have been missed.", "The remaining notes are on the crystal's structure and ground state.", "The gap in r²SCAN is typically 20 to 30% too narrow, by our tests."], "caution": "Some of these results are doubtful; see the notes after them.", "structure": {"cell": {"a": 7.887, "b": 6.444, "c": 7.528}, "sites": [["Rb", "4c", 0.1293, 0.25, 0.1394], ["H", "4c", -0.0177, 0.25, 0.5547], ["H", "4c", 0.2613, 0.25, 0.5509], ["P", "4c", 0.1232, 0.25, 0.6725], ["O", "8d", 0.1251, 0.0492, 0.7746]], "relaxed_in": "r²SCAN", "starting_structure": "a measured one from the Crystallography Open Database", "slab": {"atoms": 72, "thickness_A": 22.6, "surface_cell": {"a": 6.44, "b": 7.89, "gamma": 90.0}}}, "values": {"surface_energy_J_per_m2": 0.14, "ionisation_energy_eV": 5.88, "electron_affinity_eV": 0.1, "ionisation_energy_hse06_eV": 6.56, "electron_affinity_hse06_eV": -0.22, "tensile_surface_stress_averaged_over_directions_N_per_m": 0.1, "outer_atoms_move_out_from_slab_middle_A": {"H": {"least": -0.13, "greatest": 0.23}}}, "ground_state": {"method": "r²SCAN", "program": "dft", "energy_above_hull_meV_per_atom": 37, "magnetic_order": "none"}, "notes_on_the_results": {"notes": ["The face is weakly bound and r²SCAN lacks long-range dispersion forces, so its surface energy may be too low."]}, "run_times": {"this_property": ["The learned potential PET-OMat, first guess at the structure, which DFT may not use (24 atoms): 10 s on 4 vCPUs (AMD EPYC).", "The learned potential PET-OMat, screening and relaxations of candidate slabs, 3 runs (at most 128 atoms): from 3.3 min (1 face) to 13 min (13 faces) on 16 vCPUs (AMD EPYC), summing to 20 min.", "r²SCAN relaxation in a fixed cell, 8 runs (cell with vacuum): from 13 s (48 atoms, 9 k-points, 7 steps) to 69 s (144 atoms, 6 k-points, 4 steps) on 16 vCPUs (AMD EPYC), summing to 4.4 min.", "r²SCAN single point, 9 runs (cell with vacuum): from 12 s (48 atoms, 12 k-points) to 62 s (96 atoms, 6 k-points) on 16 vCPUs (AMD EPYC), summing to 3.9 min.", "r²SCAN single point, 6 runs: from 8 s (24 atoms, 48 k-points) to 43 s (48 atoms, 4 k-points, cell with vacuum) on 4 vCPUs (AMD EPYC), summing to 2.5 min.", "r²SCAN single point with band energies, 4 runs (cell with vacuum): from 23 s (72 atoms, 12 k-points, bands at 16 k-points) to 2.1 min (144 atoms, 6 k-points, bands at 14 k-points) on 16 vCPUs (AMD EPYC), summing to 4.3 min.", "r²SCAN single point with band energies, 2 runs (24 atoms, bands at 1 k-point): 10 s (3×3×3 k-mesh) and 13 s (24 k-points) on 4 vCPUs (AMD EPYC).", "HSE06 single point with band energies (24 atoms, 3×3×3 k-mesh, bands at 5 k-points): 18 s on 16 vCPUs (AMD EPYC).", "HSE06 single point, 4 runs (cell with vacuum): from 25 s (48 atoms, 4 k-points) to 71 s (96 atoms, 2 k-points) on 16 vCPUs (AMD EPYC), summing to 2.5 min.", "Together these used 9.6 vCPU-hours.", "These runs were for 4 cuts of its faces together."]}}